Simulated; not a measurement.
{"formula": "NbCrPd14", "space_group": "P4/mmm", "property": "relaxed structure and formation energy", "method": {"name": "r²SCAN", "program": "dft", "known_error": "On magnetic metals in our tests, it missed measured formation enthalpies by 0.08 eV per atom and volumes by 2% on average. Its competing phases and elements may have used any of our builds. Put on one zero, their energies agreed within 0.13 meV per atom in nine of ten, but about one magnetic run in fifty ended in another state."}, "notes": ["A learned potential took the relaxation's first steps, and DFT finished it. No distortion of lower symmetry was looked for, except any that an order of spins or orbitals brings, so the crystal may be unstable against one.", "The hull is built from a list of measured and predicted phases of these elements, in the same method. Most of those were relaxed by a learned potential and then loosely by DFT, which in a few left the potential's cell as it was.", "In our tests the cohesive energies of 22 transition metals missed by 0.4 eV per atom on average, and a compound carries its elements' errors in proportion.", "The states at the Fermi level are averaged over about 0.1 eV.", "A label such as Pd1 counts that element's sites, in the structure's order.", "The formation energy is relative to bcc Nb, antiferromagnetic bcc Cr and fcc Pd (ferromagnetic in r²SCAN, unlike the real metal; the moments lower that metal by about 10 meV per Pd atom).", "Our list of phases has no other structure of this formula, so none was compared.", "r²SCAN puts the magnetic metals Cr, Fe and Co too low in energy beside many of their compounds, so one that has been made can seem unstable, most of all where that element is among its competing phases. In our tests, the formation energies of CoSb, Co₂P, Zr₂Co, HfCo₂, FeGe, FeSi and Cr₃Si lay about 0.1 to 0.2 eV per atom above measured ones, but those of Pt's alloys with Cr or Fe (CrPt₃, FePt, FePt₃ and Fe₃Pt) lay about as far below.", "r²SCAN can give a metal moments that are too large, or that the real one lacks, and can choose the wrong order."], "structure": {"cell": {"a": 5.543, "c": 7.799}, "sites": [["Nb", "1a", 0, 0, 0], ["Cr", "1c", 0.5, 0.5, 0], ["Pd", "1b", 0, 0, 0.5], ["Pd", "1d", 0.5, 0.5, 0.5], ["Pd", "2e", 0, 0.5, 0.5], ["Pd", "2f", 0, 0.5, 0], ["Pd", "8r", 0.2493, 0.2493, 0.2436]], "relaxed_in": "r²SCAN", "before_relaxation": {"source": "a calculated one from the Alexandria database", "space_group": "P4/mmm", "cell": {"a": 5.597, "c": 7.842}, "sites": [["Nb", "1a", 0, 0, 0], ["Cr", "1c", 0.5, 0.5, 0], ["Pd", "1b", 0, 0, 0.5], ["Pd", "1d", 0.5, 0.5, 0.5], ["Pd", "2e", 0, 0.5, 0.5], ["Pd", "2f", 0, 0.5, 0], ["Pd", "8r", 0.2502, 0.2502, 0.2434]]}}, "values": {"formation_energy_eV_per_atom": -0.186, "energy_above_hull_meV_per_atom": 25, "cohesive_energy_eV_per_atom": 4.39, "band_gap_eV": 0.0, "states_at_fermi_level_per_eV_per_atom": 1.05, "unenhanced_sommerfeld_coefficient_mJ_per_K2_per_mol_of_atoms": 2.48, "density_g_per_cm3": 11.33, "volume_Å3_per_atom": 14.98, "magnetic_order": "antiferromagnetic", "kind_of_order_is_decided_in_this_method": true, "net_moment_μB_per_formula_unit": 0.0, "dimensions_of_bonding": 3, "is_polar": false, "nearest_neighbours_Å": {"Cr–Pd": 2.73, "Nb–Pd": 2.73, "Pd–Pd": 2.73}, "neighbours": {"Nb": "12 Pd (8 at 2.73 and 4 at 2.77 Å) [cuboctahedron]", "Cr": "12 Pd (8 at 2.73 and 4 at 2.77 Å) [cuboctahedron]", "Pd1, Pd2 and Pd3": "12 Pd at 2.77 to 2.80 Å [cuboctahedron]", "Pd4": "8 Pd at 2.73 Å, 2 Nb at 2.77 Å and 2 Cr at 2.77 Å [cuboctahedron]", "Pd5": "1 Nb at 2.73 Å, 10 Pd at 2.73 to 2.80 Å and 1 Cr at 2.73 Å [cuboctahedron]"}, "shortest_distances_of_other_pairs_Å": {"Nb–Cr": 3.92}, "lowest_mixture_of_other_formulas": [{"formula": "NbPd8", "space_group": "I4/mmm", "share_of_atoms": 0.562, "formation_energy_eV_per_atom": -0.299, "structure_is_from": "OQMD"}, {"formula": "CrPd8", "space_group": "I4/mmm", "share_of_atoms": 0.338, "formation_energy_eV_per_atom": -0.078, "structure_is_from": "OQMD"}, {"formula": "CrPd3", "space_group": "Pm-3m", "share_of_atoms": 0.1, "formation_energy_eV_per_atom": -0.161, "structure_is_from": "the Materials Project"}], "energy_above_that_mixture_meV_per_atom": 25}, "run_times": {"relaxation_and_ground_state": ["The learned potential PET-OMat, first guess at the structure, which DFT may not use (16 atoms): 7 s on 4 vCPUs (AMD EPYC).", "r²SCAN single point, 4 runs (16 atoms, spin-polarised): from 22 s (36 k-points) to 41 s (192 k-points, light settings) on 4 vCPUs (Intel Xeon), summing to 2.3 min.", "r²SCAN single point, 8 runs (spin-polarised): from 21 s (16 atoms, 864 k-points) to 61 s (32 atoms, 324 k-points) on 16 vCPUs, summing to 5.0 min.", "r²SCAN relaxation (16 atoms, 150 k-points, spin-polarised, 4 steps): 16 s on 16 vCPUs (AMD EPYC).", "r²SCAN single point with band energies (32 atoms, 324 k-points, bands at 69 k-points, spin-polarised): 3.9 min on 16 vCPUs (Intel Xeon).", "Together these used 2.6 vCPU-hours."]}}